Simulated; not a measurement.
{"formula": "HfNb2C3", "space_group": "P-3m1", "property": "surface energy and work function", "of": {"face": "(1 0 -1 1)", "terminations": ["half a plane of C, with Hf at 0.42 Å beneath it as cut", "half a plane of C, with Nb at 0.43 Å, C at 0.89 Å and Nb at 1.34 Å beneath it as cut"]}, "method": {"name": "r²SCAN on a slab", "program": "dft", "known_error": "In our r²SCAN tests, work functions were 0.2 eV too low on average and up to 0.7 (37 faces of 16 crystals), and five elements' mean surface energies within 21% of measurement; compounds' are untested."}, "notes": ["The surface stress is rough: in our test on one face of a metal, it went from 0.8 to 1.9 N/m with the mesh and the thickness.", "The cut leaves half of one plane on each side, and a face that ends in a whole plane can have very different values.", "The cut breaks 22.5 Nb–Nb (3.12 to 3.21 Å), 16.9 Nb–C (2.24 to 2.27 Å), 11.2 Hf–Nb (3.25 Å), 9.4 Hf–C (2.29 Å) and 7.5 Hf–Hf (3.21 Å) bonds per nm², for the two new faces together.", "The slab's two sides differ, so its energy and stress are their means, and any pair of numbers is in the order of the terminations.", "The slab is bare and stoichiometric. A learned potential (PET-OMat) chose its cut and starting positions, from which r²SCAN relaxed it, with its middle held. A reconstruction may have been missed, and no other thickness was tried.", "The values leave out spin–orbit coupling."], "structure": {"cell": {"a": 3.206, "c": 7.841}, "sites": [["Hf", "1a", 0, 0, 0], ["Nb", "2d", "1/3", "2/3", 0.3399], ["C", "1b", 0, 0, 0.5], ["C", "2d", "1/3", "2/3", 0.828]], "relaxed_in": "r²SCAN", "starting_structure": "a calculated one from the Open Quantum Materials Database", "slab": {"atoms": 60, "thickness_A": 13.1, "surface_cell": {"a": 6.41, "b": 8.47, "gamma": 79.1}}}, "values": {"mean_surface_energy_J_per_m2": 2.4, "work_function_eV": [3.84, 4.31], "mean_tensile_surface_stress_averaged_over_directions_N_per_m": 1.4, "outer_atoms_move_out_from_slab_middle_A": [{"C": -0.08}, {"C": -0.06}]}, "ground_state": {"method": "r²SCAN", "program": "dft", "energy_above_hull_meV_per_atom": 0, "magnetic_order": "none"}, "notes_on_the_results": {"notes": ["Another cut of this face gives 2.65 J/m², as the mean of its two sides.", "Another cut of this face gives 2.44 J/m²."]}, "run_times": {"this_property": ["The learned potential PET-OMat, first guess at the structure, which DFT may not use (6 atoms): 9 s on 4 vCPUs (AMD EPYC).", "The learned potential PET-OMat, screening and relaxations of candidate slabs, 3 runs (at most 112 atoms): from 38 s (1 face) to 2.4 min (14 faces) on 16 vCPUs (AMD EPYC), summing to 3.7 min.", "r²SCAN relaxation in a fixed cell (30 atoms, 48 k-points, cell with vacuum, 8 steps): 29 s on 16 vCPUs (AMD EPYC).", "r²SCAN single point, 2 runs: 49 s (6 atoms, 2,958 k-points) and 90 s (30 atoms, 102 k-points, cell with vacuum) on 4 vCPUs (Intel Xeon 6975P-C).", "r²SCAN relaxation in a fixed cell, 4 runs (cell with vacuum): from 27 s (24 atoms, 84 k-points, 5 steps) to 2.8 min (60 atoms, 30 k-points, 7 steps) on 16 vCPUs (AMD EPYC), summing to 6.6 min.", "r²SCAN single point, 6 runs: from 29 s (24 atoms, 170 k-points, cell with vacuum) to 2.3 min (60 atoms, 63 k-points, cell with vacuum) on 16 vCPUs (AMD EPYC), summing to 6.2 min.", "r²SCAN single point (6 atoms, 2,975 k-points): 83 s on 4 vCPUs (AMD EPYC).", "Together these used 4.8 vCPU-hours.", "These runs were for 5 cuts of its faces together."]}}